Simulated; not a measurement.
{"formula": "NbON", "space_group": "P1", "property": "band gap", "method": {"name": "HSE06, without phonons or spin–orbit coupling, but for the values that name the coupling", "program": "dft", "known_error": "In our tests on 25 oxides of early transition metals to which it gave 2 to 4 eV, HSE06 missed the measured gap, mostly an edge of absorption, by 0.4 eV on average, and was usually too wide."}, "notes": ["Coordinates of k are in the reciprocal axes of the conventional cell."], "structure": {"cell": {"a": 4.985, "b": 5.209, "c": 10.093, "alpha": 89.81, "beta": 89.99, "gamma": 80.16}, "sites": [["Nb", "1a", 0, 0, 0], ["Nb", "1a", 0.0003, 0.5061, 0.703], ["Nb", "1a", 0.4097, 0.4407, 0.952], ["Nb", "1a", 0.4122, 0.9421, 0.7508], ["Nb", "1a", 0.4166, 0.4317, 0.451], ["Nb", "1a", 0.423, 0.95, 0.2552], ["Nb", "1a", 0.9875, 0.0108, 0.5025], ["Nb", "1a", 0.9906, 0.4995, 0.1972], ["O", "1a", 0.1469, 0.7506, 0.3521], ["O", "1a", 0.6367, 0.574, 0.3148], ["O", "1a", 0.6433, 0.0717, 0.8874], ["O", "1a", 0.644, 0.5725, 0.8162], ["O", "1a", 0.7626, 0.3681, 0.0662], ["O", "1a", 0.7632, 0.3711, 0.5695], ["O", "1a", 0.7638, 0.8701, 0.1359], ["O", "1a", 0.7644, 0.8738, 0.6396], ["N", "1a", 0.1419, 0.2549, 0.3485], ["N", "1a", 0.1487, 0.2478, 0.8497], ["N", "1a", 0.1497, 0.7478, 0.8524], ["N", "1a", 0.2529, 0.6927, 0.098], ["N", "1a", 0.2565, 0.6999, 0.5944], ["N", "1a", 0.2585, 0.1962, 0.1034], ["N", "1a", 0.2581, 0.2001, 0.6057], ["N", "1a", 0.6458, 0.0719, 0.3871]], "relaxed_in": "r²SCAN", "starting_structure": "a calculated one from the Materials Project"}, "values": {"band_gap_eV": 2.61, "gap_type": "indirect", "valence_top_at": "zone-boundary point k = (0, 0, 0.5)", "conduction_bottom_at": "zone-boundary point k = (0.5, 0, 0)", "least_direct_gap_eV": 2.75, "least_direct_gap_at": "Γ", "band_gap_with_spin_orbit_eV": 2.6}, "measured": ["Measured on NbNO (P21/c): band gap 2.1 eV (film).", "Measured on NbNO (P21/c): optical gap 2.1 eV (at an unstated temperature, on a film)."], "ground_state": {"method": "r²SCAN", "program": "dft", "energy_above_hull_meV_per_atom": 25, "band_gap_eV": 1.89, "magnetic_order": "none"}, "notes_on_the_results": {"notes": ["The gap with spin–orbit coupling is HSE06's, less the 0.01 eV that the coupling takes from the gap in r²SCAN on this structure.", "The remaining notes are on the crystal's structure and ground state.", "The crystal lies 25 meV per atom above another structure of this formula, a measured one (COD 1525453) in space group P2_1/c."]}, "run_times": {"this_property": ["HSE06 single point with band energies (24 atoms, 40 k-points, bands at 7 k-points): 50 s on 16 vCPUs (AMD EPYC).", "r²SCAN+SOC single point with band energies (24 atoms, 40 k-points, with a search for the band edges over many further k-points): 94 s on 16 vCPUs (AMD EPYC).", "Together these used 38 vCPU-minutes.", "Of these, the runs added for a study of the band edges with spin–orbit coupling (methods run: r²SCAN+SOC) used 25 vCPU-minutes.", "A calculation may also rest on runs that weren't added for it."]}}